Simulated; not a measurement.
{"formula": "AlGeSe3", "space_group": "P-31m", "property": "phonon spectrum", "method": {"name": "harmonic phonons by finite displacements in r²SCAN+rVV10", "program": "The DFT code for the forces and phonopy 4.13 for the interpolation, with our own scripts for the force constants and sums", "known_error": "In our tests of r²SCAN on insulators without moments, the highest optical frequency at Γ, without any longitudinal shift, was typically 1.3% from the measured one (91 crystals) and the entropy at 298 K 1.2% (62), with nine in ten within about 6 and 4%, but one soft polar mode was 30% too low."}, "notes": ["The force constants are from frozen waves at 4 distinct wavevectors, on a superlattice that is at least 12 Å across.", "The LO–TO splitting is from Born charges and ε∞ found by perturbation theory with r²SCAN.", "The optical frequencies at Γ are without the shift of the longitudinal modes.", "The sums over the modes are given whether or not the crystal survives to each temperature, and leave out anharmonicity and thermal expansion.", "An instability between the calculated wavevectors could be missed, as could a weak one to a uniform strain.", "The Debye temperature is that of a Debye spectrum with the same mean frequency, and can lie far from the usual one, which rests on the sound waves.", "The dispersion's lines are in the reciprocal axes of the conventional cell, and run from Γ up to the wave that doubles the primitive cell. A point with * is interpolated, which is least sure for the lowest branches, and can make a real mode imaginary. At ζ = 0 the longitudinal modes have their shift for that direction.", "The remaining notes are on the crystal's structure and ground state.", "The gap in r²SCAN+rVV10 is typically 20 to 30% too narrow, by our tests."], "caution": "Some of these results are doubtful; see the notes after them.", "structure": {"cell": {"a": 6.364, "c": 6.694}, "sites": [["Al", "2c", "1/3", "2/3", 0], ["Ge", "2e", 0, 0, 0.174], ["Se", "6k", 0.3641, 0, 0.2441]], "relaxed_in": "r²SCAN+rVV10", "starting_structure": "a calculated one, made by putting other elements into a structure from the Materials Project or the Crystallography Open Database and relaxing it with the learned potential PET-OMat"}, "values": {"has_imaginary_modes": false, "highest_frequency_cm-1": 355, "optical_frequencies_at_gamma_cm-1": [85, 90, 90, 100, 113, 113, 129, 129, 144, 144, 152, 154, 154, 159, 202, 205, 229, 235, 235, 248, 248, 291, 291, 295, 295, 335, 341], "highest_longitudinal_frequency_at_gamma_cm-1": 354, "frequencies_at_zone_boundary_cm-1": {"A": [16, 16, 42, 88, 88, 90, 102, 115, 115, 124, 124, 142, 142, 150, 155, 155, 155, 199, 207, 230, 237, 237, 251, 251, 292, 292, 296, 296, 334, 355], "M": [55, 59, 82, 92, 93, 95, 114, 115, 117, 126, 128, 129, 132, 132, 136, 150, 161, 203, 214, 222, 235, 249, 252, 267, 268, 301, 311, 315, 334, 337], "L": [58, 63, 85, 90, 92, 97, 111, 114, 121, 124, 127, 129, 131, 133, 140, 149, 161, 204, 214, 222, 232, 251, 253, 264, 271, 301, 305, 310, 331, 337]}, "dispersion_cm-1": {"(ζ, 0, 0)": {"ζ = 0": [0, 0, 0, 85, 90, 90, 100, 113, 115, 129, 129, 144, 144, 152, 154, 154, 159, 202, 205, 229, 235, 248, 248, 274, 291, 295, 295, 313, 335, 341], "ζ = 1/4*": [22, 50, 71, 81, 92, 102, 108, 115, 116, 126, 126, 129, 129, 140, 140, 156, 162, 203, 211, 227, 241, 241, 257, 271, 281, 305, 308, 314, 326, 336], "ζ = 1/2": [55, 59, 82, 92, 93, 95, 114, 115, 117, 126, 128, 129, 132, 132, 136, 150, 161, 203, 214, 222, 235, 249, 252, 267, 268, 301, 311, 315, 334, 337]}, "(ζ, ζ, 0)": {"ζ = 0": [0, 0, 0, 85, 90, 90, 100, 113, 115, 129, 129, 144, 144, 152, 154, 154, 159, 202, 205, 229, 235, 248, 248, 274, 291, 295, 295, 313, 335, 341], "ζ = 1/3*": [66, 68, 68, 83, 83, 98, 109, 109, 126, 126, 131, 137, 139, 139, 140, 157, 157, 199, 213, 217, 234, 234, 256, 256, 290, 290, 313, 327, 327, 337], "ζ = 1/2": [55, 59, 82, 92, 93, 95, 114, 115, 117, 126, 128, 129, 132, 132, 136, 150, 161, 203, 214, 222, 235, 249, 252, 267, 268, 301, 311, 315, 334, 337]}, "(0, 0, ζ)": {"ζ = 0": [0, 0, 0, 85, 90, 90, 100, 113, 113, 129, 129, 144, 144, 152, 154, 154, 159, 202, 205, 229, 235, 235, 248, 248, 291, 291, 295, 295, 335, 354], "ζ = 1/4*": [11, 11, 29, 88, 89, 89, 101, 114, 114, 127, 127, 143, 143, 151, 154, 154, 157, 200, 206, 229, 236, 236, 249, 249, 292, 292, 296, 296, 335, 355], "ζ = 1/2": [16, 16, 42, 88, 88, 90, 102, 115, 115, 124, 124, 142, 142, 150, 155, 155, 155, 199, 207, 230, 237, 237, 251, 251, 292, 292, 296, 296, 334, 355]}}, "density_of_states": {"bin_width_cm-1": 20, "percent_of_modes": [0, 2, 3, 5, 9, 10, 19, 6, 3, 0, 7, 6, 8, 3, 5, 7, 7, 0]}, "mean_frequency_cm-1": 180, "mean_frequency_by_element_cm-1": {"Al": 243, "Ge": 213, "Se": 148}, "debye_temperature_of_the_mean_frequency_K": 345, "widest_gap_cm-1": 35, "branch_groups": [{"branches": 17, "range_cm-1": [0, 163], "kinetic_energy_percent": {"Se": 80, "Ge": 15}}, {"branches": 13, "range_cm-1": [198, 355], "kinetic_energy_percent": {"Al": 40, "Se": 34, "Ge": 26}}], "zero_point_energy_meV_per_atom": 33.5, "vibrational_free_energy_meV_per_atom": {"50 K": 33, "100 K": 29, "200 K": 11, "298 K": -18, "600 K": -150, "1000 K": -384}, "vibrational_entropy_J_per_K_mol_atoms": {"50 K": 3.5, "100 K": 11.1, "200 K": 23.9, "298 K": 32.8, "600 K": 49.5, "1000 K": 62.1}, "isochoric_heat_capacity_J_per_K_mol_atoms": {"50 K": 7.0, "100 K": 15.0, "200 K": 21.3, "298 K": 23.2, "600 K": 24.5, "1000 K": 24.8}, "isochoric_specific_heat_at_298_K_J_per_g_K": 0.344, "mean_on_site_force_constant_N_per_m": {"Al": 101, "Ge": 242, "Se": 123}, "rms_displacement_along_one_axis_at_298_K_Å": {"Al": 0.111, "Ge": 0.101, "Se": 0.103}, "rms_displacement_along_one_axis_at_0_K_Å": {"Al": 0.056, "Ge": 0.041, "Se": 0.043}, "rms_displacement_by_axis_at_298_K_Å": {"Al": {"c": 0.137, "perpendicular to c": 0.095}, "Ge": {"c": 0.125, "perpendicular to c": 0.086}, "Se": {"c": 0.123, "perpendicular to c": 0.091}}}, "ground_state": {"method": "r²SCAN+rVV10", "program": "dft", "energy_above_hull_meV_per_atom": 12, "magnetic_order": "none"}, "notes_on_the_results": {"notes": ["The zone's boundary is listed only where a wave doubles the cell. The softest mode there has 70% of its kinetic energy on Se and 21% on Ge, and moves the atoms mostly perpendicular to c.", "The displacements are rough, since they rest on long waves that slide layers, chains or molecules past one another."]}, "run_times": {"this_property": ["r²SCAN+rVV10 single point (10 atoms, 192 k-points): 22 s on 4 vCPUs (AMD EPYC).", "r²SCAN+rVV10 single point, 30 runs: from 12 s (10 atoms, 192 k-points) to 48 s (20 atoms, 96 k-points) on 16 vCPUs, summing to 15 min.", "r²SCAN DFPT permittivity and Born charges with their ground state (10 atoms, 81 k-points, further k-points of its own for the field's response): 26 s on 16 vCPUs (AMD EPYC).", "phonopy, phonon spectrum and thermal properties from given force constants (10 atoms): 2 s on 4 vCPUs (AMD EPYC).", "phonopy, phonon density of states from given force constants (10 atoms): 2 s on 4 vCPUs (AMD EPYC).", "phonopy, phonon dispersion from given force constants (10 atoms): 2 s on 4 vCPUs (AMD EPYC).", "Together these used 4.2 vCPU-hours."]}}